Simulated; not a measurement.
{"formula": "Ba4YPt3O12", "space_group": "C2/m", "property": "surface energy and work function", "of": {"face": "(1 0 0)", "terminations": ["BaO, with 2 O at 0.13 Å beneath it as cut", "Ba, with O at 0.11 Å beneath it as cut"]}, "method": {"name": "r²SCAN on a slab", "program": "dft", "known_error": "In our r²SCAN tests on four faces of Fe and Ni, work functions were 0.25 to 1.0 eV too low, and Fe's mean surface energy matched measurement; other magnets' are untested."}, "notes": ["The slab was started in the crystal's magnetic order, and no other was tried at the face.", "The surface stress is rough: in our test on one face of a metal, it went from 0.8 to 1.9 N/m with the mesh and the thickness.", "The cut breaks 21.6 Ba–O (2.79 to 3.29 Å), 1.5 Pt–O (1.97 Å) and 1.5 Y–O (2.21 Å) bonds per nm², besides 1.5 Ba–O (3.39 Å) contacts, for the two new faces together.", "The slab's two sides differ, so its energy and stress are their means, and any pair of numbers is in the order of the terminations.", "The slab is bare and stoichiometric. A learned potential (PET-OMat) chose its cut and starting positions, from which r²SCAN relaxed it, with its middle held. A reconstruction may have been missed, and no other thickness was tried.", "The values leave out spin–orbit coupling.", "The remaining notes are on the crystal's structure and ground state.", "Without a U, r²SCAN can turn an insulating oxide or halide with moments into a metal.", "r²SCAN can give a metal moments that are too large, or that the real one lacks, and can choose the wrong order."], "caution": "The crystal's structure or ground state is in some doubt; see the notes after the results.", "values": {"mean_surface_energy_J_per_m2": 0.92, "work_function_eV": [4.43, 3.43], "mean_tensile_surface_stress_averaged_over_directions_N_per_m": 0.5, "outer_atoms_move_out_from_slab_middle_A": [{"Ba": -0.24, "O": -0.07}, {"Ba": -0.16}]}, "structure": {"cell": {"a": 10.168, "b": 5.848, "c": 11.058, "beta": 113.29}, "sites": [["Ba", "4i", 0.1308, 0, 0.3726], ["Ba", "4i", 0.2759, 0, 0.8643], ["Y", "2a", 0, 0, 0], ["Pt", "2d", 0, 0.5, 0.5], ["Pt", "4i", 0.4314, 0, 0.2336], ["O", "4i", 0.2361, 0, 0.0958], ["O", "4i", 0.3768, 0, 0.6061], ["O", "8j", 0.0101, 0.2581, 0.8594], ["O", "8j", 0.1128, 0.2773, 0.6452]], "relaxed_in": "r²SCAN", "starting_structure": "a guess, made by putting other elements into another crystal's structure, and relaxing or resizing it with learned potentials", "slab": {"atoms": 60, "thickness_A": 14.0, "surface_cell": {"a": 5.85, "b": 11.06, "gamma": 90.0}}}, "ground_state": {"method": "r²SCAN", "program": "dft", "energy_above_hull_meV_per_atom": 7, "magnetic_order": "ferromagnetic", "kind_of_order_is_decided_in_this_method": false}, "notes_on_the_results": {"notes": ["The remaining notes are on the crystal's structure and ground state.", "The magnetic order is undecided, since a rougher run with opposed spins, which are slight within the atomic spheres, ended near or below parallel spins and wasn't followed up.", "The ground state's Fermi level lies about 0.2 eV below a gap of about 2.3 eV, with 1 hole between them for every 20 atoms. A functional without exact exchange, or a high symmetry, can spread out a carrier that the real crystal traps."]}, "run_times": {"this_property": ["The learned potential PET-OMat, first guess at the structure, which DFT may not use (20 atoms): 10 s on 4 vCPUs (AMD EPYC).", "The learned potential PET-OMat, screening and relaxations of candidate slabs, 4 runs: from 85 s (at most 96 atoms, 1 face) to 7.9 min (at most 96 atoms, 15 faces) on 16 vCPUs (AMD EPYC), summing to 16 min.", "r²SCAN relaxation in a fixed cell, 4 runs (spin-polarised, cell with vacuum): from 4.3 min (80 atoms, 16 k-points, 6 steps) to 18 min (60 atoms, 28 k-points, 7 steps) on 16 vCPUs, summing to 33 min.", "r²SCAN single point, 10 runs (spin-polarised): from 2.6 min (20 atoms, 700 k-points) to 17 min (60 atoms, 60 k-points, cell with vacuum) on 16 vCPUs, summing to 67 min.", "r²SCAN single point with band energies (80 atoms, 30 k-points, bands at 14 k-points, spin-polarised, cell with vacuum): 6.3 min on 16 vCPUs (AMD EPYC).", "Together these used 33 vCPU-hours.", "These runs were for 4 cuts of its faces together."]}}